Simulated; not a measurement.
{"formula": "Li2HfO3", "space_group": "C2/c", "property": "infrared spectrum", "method": {"name": "r²SCAN, from the harmonic vibrations at Γ and the Born charges", "program": "dft", "known_error": "In our tests of r²SCAN on 200 measured infrared and Raman lines of 41 crystals, half of the frequencies were within 1.6% and nine in ten within 7%, soft ones worst, but no intensity was compared with a measurement."}, "notes": ["By symmetry, the optical modes are 6Ag + 9Bg, seen in Raman spectra alone; and 8Au + 10Bu, seen in infrared spectra alone.", "Only a few kinds of bond are examined in naming a mode's motion, so it may also stretch others.", "The lines are at their harmonic, transverse frequencies. Stability away from Γ wasn't calculated. Intensities are areas, averaged over directions and for a mole of the formula as it's written. A relative one has the largest as 100, and is null where symmetry forbids the line. Brackets give the direction of the field that is absorbed. Only the main shares of the kinetic energy are given.", "The values leave out spin–orbit coupling.", "The remaining notes are on the crystal's structure and ground state.", "The gap in r²SCAN is typically 20 to 30% too narrow, by our tests."], "caution": "Some of these results are doubtful; see the notes after them.", "values": {"infrared_active_lines": 18, "strongest_line_cm-1": 206, "its_intensity_km_per_mol": 689, "total_intensity_km_per_mol": 5090, "highest_polar_longitudinal_frequency_cm-1": 813, "lines": [{"frequency_cm-1": 85, "symmetry": "Bg", "relative_intensity": null, "raman_active": true, "kinetic_energy": "Hf 63%, Li 33%"}, {"frequency_cm-1": 91, "symmetry": "Bu (⊥ b)", "relative_intensity": 37, "raman_active": false, "kinetic_energy": "Li 90%", "motion": "stretches Li–O"}, {"frequency_cm-1": 176, "symmetry": "Ag", "relative_intensity": null, "raman_active": true, "kinetic_energy": "Hf 87%"}, {"frequency_cm-1": 179, "symmetry": "Bg", "relative_intensity": null, "raman_active": true, "kinetic_energy": "Hf 57%, Li 36%"}, {"frequency_cm-1": 181, "symmetry": "Bu (⊥ b)", "relative_intensity": 2, "raman_active": false, "kinetic_energy": "O 73%, Li 25%", "motion": "stretches Li–O"}, {"frequency_cm-1": 206, "symmetry": "Bu (⊥ b)", "relative_intensity": 100, "raman_active": false, "kinetic_energy": "O 67%, Li 29%", "motion": "stretches Li–O"}, {"frequency_cm-1": 208, "symmetry": "Bg", "relative_intensity": null, "raman_active": true, "kinetic_energy": "Hf 51%, Li 46%"}, {"frequency_cm-1": 232, "symmetry": "Au (∥ b)", "relative_intensity": 45, "raman_active": false, "kinetic_energy": "O 91%"}, {"frequency_cm-1": 240, "symmetry": "Bu (⊥ b)", "relative_intensity": 66, "raman_active": false, "kinetic_energy": "O 67%, Li 17%, Hf 16%"}, {"frequency_cm-1": 262, "symmetry": "Bu (⊥ b)", "relative_intensity": 83, "raman_active": false, "kinetic_energy": "Li 61%, O 38%", "motion": "stretches Li–O"}, {"frequency_cm-1": 274, "symmetry": "Au (∥ b)", "relative_intensity": 92, "raman_active": false, "kinetic_energy": "O 87%"}, {"frequency_cm-1": 275, "symmetry": "Bg", "relative_intensity": null, "raman_active": true, "kinetic_energy": "O 82%", "motion": "stretches Li–O"}, {"frequency_cm-1": 278, "symmetry": "Ag", "relative_intensity": null, "raman_active": true, "kinetic_energy": "Li 69%, O 24%", "motion": "stretches Li–O"}, {"frequency_cm-1": 308, "symmetry": "Au (∥ b)", "relative_intensity": 18, "raman_active": false, "kinetic_energy": "Li 89%", "motion": "stretches Li–O"}, {"frequency_cm-1": 338, "symmetry": "Bu (⊥ b)", "relative_intensity": 20, "raman_active": false, "kinetic_energy": "Li 52%, O 36%"}, {"frequency_cm-1": 340, "symmetry": "Bg", "relative_intensity": null, "raman_active": true, "kinetic_energy": "Li 92%", "motion": "stretches Li–O"}, {"frequency_cm-1": 344, "symmetry": "Au (∥ b)", "relative_intensity": 4, "raman_active": false, "kinetic_energy": "Li 51%, O 49%", "motion": "stretches Li–O"}, {"frequency_cm-1": 377, "symmetry": "Bg", "relative_intensity": null, "raman_active": true, "kinetic_energy": "Li 73%, O 23%", "motion": "stretches Li–O"}, {"frequency_cm-1": 386, "symmetry": "Ag", "relative_intensity": null, "raman_active": true, "kinetic_energy": "O 64%, Li 34%"}, {"frequency_cm-1": 411, "symmetry": "Bu (⊥ b)", "relative_intensity": 56, "raman_active": false, "kinetic_energy": "O 92%", "motion": "stretches Hf–O"}, {"frequency_cm-1": 414, "symmetry": "Ag", "relative_intensity": null, "raman_active": true, "kinetic_energy": "Li 83%", "motion": "stretches Li–O"}, {"frequency_cm-1": 431, "symmetry": "Bu (⊥ b)", "relative_intensity": 18, "raman_active": false, "kinetic_energy": "Li 76%, O 21%", "motion": "stretches Li–O"}, {"frequency_cm-1": 433, "symmetry": "Au (∥ b)", "relative_intensity": 2, "raman_active": false, "kinetic_energy": "O 86%"}, {"frequency_cm-1": 469, "symmetry": "Bg", "relative_intensity": null, "raman_active": true, "kinetic_energy": "Li 62%, O 32%", "motion": "stretches Li–O"}, {"frequency_cm-1": 483, "symmetry": "Bu (⊥ b)", "relative_intensity": 44, "raman_active": false, "kinetic_energy": "O 60%, Li 37%"}, {"frequency_cm-1": 487, "symmetry": "Bg", "relative_intensity": null, "raman_active": true, "kinetic_energy": "O 69%, Li 29%", "motion": "stretches Hf–O and Li–O"}, {"frequency_cm-1": 490, "symmetry": "Au (∥ b)", "relative_intensity": 34, "raman_active": false, "kinetic_energy": "O 66%, Li 33%", "motion": "stretches Hf–O"}, {"frequency_cm-1": 494, "symmetry": "Ag", "relative_intensity": null, "raman_active": true, "kinetic_energy": "O 100%", "motion": "stretches Hf–O"}, {"frequency_cm-1": 517, "symmetry": "Au (∥ b)", "relative_intensity": 43, "raman_active": false, "kinetic_energy": "O 98%", "motion": "stretches Hf–O"}, {"frequency_cm-1": 563, "symmetry": "Bg", "relative_intensity": null, "raman_active": true, "kinetic_energy": "O 75%, Li 21%", "motion": "stretches Hf–O"}, {"frequency_cm-1": 587, "symmetry": "Ag", "relative_intensity": null, "raman_active": true, "kinetic_energy": "O 98%", "motion": "stretches Hf–O"}, {"frequency_cm-1": 605, "symmetry": "Bu (⊥ b)", "relative_intensity": 59, "raman_active": false, "kinetic_energy": "O 98%", "motion": "stretches Hf–O"}, {"frequency_cm-1": 755, "symmetry": "Au (∥ b)", "relative_intensity": 16, "raman_active": false, "kinetic_energy": "O 100%", "motion": "stretches Hf–O"}]}, "structure": {"cell": {"a": 5.363, "b": 8.967, "c": 5.359, "beta": 112.29}, "sites": [["Li", "4e", 0, 0.2407, 0.25], ["Li", "4e", 0, 0.9249, 0.25], ["Hf", "4e", 0, 0.5913, 0.25], ["O", "4c", 0.25, 0.25, 0], ["O", "8f", 0.2298, 0.4243, 0.5135]], "relaxed_in": "r²SCAN", "starting_structure": "a calculated one from the Materials Cloud three-dimensional crystals database, as copied in the data set Massive Atomic Diversity"}, "ground_state": {"method": "r²SCAN", "program": "dft", "energy_above_hull_meV_per_atom": 0, "magnetic_order": "none"}, "notes_on_the_results": {"notes": ["The second strongest line, at 274 cm⁻¹, is 92% as strong as the strongest, so a small error could make them change places.", "The Born charges, as means over directions and each element's atoms, are 1.09 for Li, 5.03 for Hf and −2.40 for O. A line's dipole needn't follow from the mean Born charges, since their principal values run from −4.47 to −1.47 for O."]}, "run_times": {"this_property": ["r²SCAN DFPT Γ-point phonons, permittivity and Born charges with their ground state (12 atoms, 84 k-points, further k-points of its own for the field's response): 33 s on 4 vCPUs (AMD EPYC 9R45)."]}}